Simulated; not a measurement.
{"formula": "CsS2O4", "space_group": "P2_1/c", "property": "effective masses", "method": {"name": "r²SCAN without spin–orbit coupling or phonons, as the bare bands' conductivity masses, averaged over each edge's carriers at 300 K", "program": "The DFT code and BoltzTraP2 26.3.1"}, "notes": ["A carrier's mass is the harmonic mean over directions.", "The distance to the next band is the least at one k-point, among the states within 0.1 eV of the edge.", "A density-of-states mass gives the effective density of states at 300 K, and can lie under the conductivity mass where a band isn't parabolic.", "Values are capped at 50 mₑ. A heavier mass is only rough, and the interpolation's noise can make it far too light.", "Coordinates of k are in the reciprocal axes of the conventional cell.", "The remaining notes are on the crystal's structure and ground state.", "The gap in r²SCAN is typically 20 to 30% too narrow, by our tests."], "caution": "Some of these results are doubtful; see the notes after them.", "structure": {"cell": {"a": 9.663, "b": 15.575, "c": 7.679, "beta": 98.3}, "sites": [["Cs", "4e", 0.0879, 0.1008, 0.2183], ["Cs", "4e", 0.4096, 0.6009, 0.1625], ["S", "4e", 0.0407, 0.6328, 0.8358], ["S", "4e", 0.2086, 0.7033, 0.7497], ["S", "4e", 0.3214, 0.1751, 0.7254], ["S", "4e", 0.3157, 0.6058, 0.6275], ["O", "4e", 0.0254, 0.0848, 0.8154], ["O", "4e", 0.0456, 0.2024, 0.6108], ["O", "4e", 0.1042, 0.5796, 0.9811], ["O", "4e", 0.2245, 0.576, 0.4725], ["O", "4e", 0.3396, 0.1139, 0.5886], ["O", "4e", 0.3488, 0.2362, 0.1859], ["O", "4e", 0.3528, 0.5392, 0.7591], ["O", "4e", 0.4351, 0.6556, 0.5849]], "relaxed_in": "r²SCAN", "starting_structure": "a calculated one from the Materials Project"}, "values": {"electron_mass_mₑ": 17, "electron_masses_by_direction_mₑ": {"along a": 5.7, "normal to the ab plane": "over 50", "along b": "over 50"}, "electron_density_of_states_mass_mₑ": 20, "effective_density_of_conduction_states_at_300_K_per_cm3": 2.2e+21, "conduction_bottom_at": "zone-boundary point k = (0.5, 0.5, 0)", "distance_to_the_next_conduction_band_eV": 0.0, "hole_mass_mₑ": 9.6, "hole_masses_by_direction_mₑ": {"along c": 3.9, "along b": 20, "normal to the bc plane": "over 50"}, "hole_density_of_states_mass_mₑ": 7.9, "effective_density_of_valence_states_at_300_K_per_cm3": 5.6e+20, "valence_top_at": "Γ", "distance_to_the_next_valence_band_eV": 0.0}, "ground_state": {"method": "r²SCAN", "program": "dft", "energy_above_hull_meV_per_atom": 35, "magnetic_order": "none"}, "notes_on_the_results": {"notes": ["The conduction band comes within 0.02 eV of its bottom at the zone-boundary point k = (0.5, 0, 0) too.", "Electrons, whose edge lies at the zone-boundary point k = (0.5, 0.5, 0): 5.68 mₑ along a, 380 normal to the ab plane and 470 along b, with a harmonic mean of 16.6. Their band comes within 0.02 eV of that edge at the zone-boundary point k = (0.5, 0, 0), where the gap counts as direct. Their density-of-states mass, with all bands and valleys, is 20.0 mₑ. Two bands meet at the edge, to within 5 meV.", "The valence band comes within 0.02 eV of its top at the zone-boundary point k = (0.5, 0, 0) too.", "Holes, whose edge lies at Γ: 3.89 mₑ along c, 19.5 along b and 310 normal to the bc plane, with a harmonic mean of 9.63. Their band comes within 0.02 eV of that edge at the zone-boundary point k = (0.5, 0, 0), where the gap counts as direct. Their density-of-states mass, with all bands and valleys, is 7.91 mₑ. At the edge's own wavevector, the next band lies 0.05 eV lower. Among the states within 0.1 eV of the edge, that vertical distance falls to zero."], "on_the_method": {"known_error": "We have no test on bands as narrow as its electrons' and holes', whose masses depend strongly on the functional, and whose real carriers often hop as small polarons."}}, "run_times": {"this_property": ["r²SCAN single point with band energies, 5 runs (56 atoms, 12 k-points): from 13 s (bands at 1 k-point) to 3.0 min (bands at 320 k-points) on 16 vCPUs (AMD EPYC), summing to 8.0 min.", "BoltzTraP2, band interpolation and Boltzmann transport (56 atoms, 8 bands, 124 irreducible k-points): 2 s on 4 vCPUs (AMD EPYC).", "Together these used 2.1 vCPU-hours."]}}